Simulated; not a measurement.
{"material": "amorphous SiO₂/largely crystalline HfO₂ with an oxide layer of 50% Li and 50% P", "family": "dipole layers between amorphous silica and largely crystalline hafnia", "design": {"dopant": "Li", "codopant": "P", "share": 50}, "added_cations_1e14_per_cm2": {"Li": 3.63, "P": 3.63}, "method": "Learned potentials made this structure. NEP89 quenched the two films, and PET-MAD relaxed them, and then, with every mass set to 25 u, melted the middle of the stack at 5000 K, held it at 3200 K for 4.5 ps, cooled it to 1400 K in 9 ps and then to 100 K, and relaxed it. r²SCAN at 500 eV (PAW, Γ point, dipole correction) then relaxed it for up to 12 steps, towards 0.12 eV/Å. Atoms tagged 0 stayed where the potentials put them, and those tagged 2 moved as one body. The undoped stacks' and crystalline oxides' values were calculated beforehand in the DFT code, with the same PAW files. A threshold shift is the vacuum step of a blank, which is the same stack with a layer of HfO₂, less this stack's. In trials with P alone, no chain of bonds joined the silica to the hafnia in 3 of 16 cells. The shift of such a cell is that of two separate faces with the oxide between them, and not of a bonded gate stack.", "check_against_measurements": "This method missed its check: for six elements, differences between mean shifts were 0.32 V off, where 0.25 was allowed and predicting no change gives 0.44. That supports a large change's direction, and not its size. The other quantities are unchecked. No measured shift was compared for Li. No measured shift was compared for P.", "limits": "There is no silicon channel, gate metal or fixed charge, and the layer was put at the interface by hand. The potentials have no explicit long-range electrostatics. PET-MAD's energies favour large dipoles more than r²SCAN's do, so it probably exaggerates differences between layers. The slab's free faces can set its gap. The melt's height is fixed by an assumed volume for each oxide, which the added thickness mostly repeats.", "note": "This is one small glass. Its step scatters from glass to glass by 0.6 to 1.2 V, depending on the layer, so only the mean of many is a prediction. A state's shares are as the DFT code divides it among the atoms, and another division would give other shares.", "zero_of_the_shifts": "The blank only adds HfO₂ to HfO₂, which should shift nothing, yet its vacuum step lies 0.26 ± 0.05 V from that of the stack with no layer, for an unknown cause. So the zero of these shifts is unsure by about that much, and those from the blank were mostly more negative than the measured ones.", "threshold_shift_of_all_cells_V": {"mean": -0.717, "standard_error": 0.1, "cells": 127, "mean_from_the_stack_with_no_layer": -0.445}, "r2SCAN": {"vacuum_step_hafnia_less_silica_eV": -0.879, "slab_gap_eV": 3.826, "highest_filled_state_shares": {"O": 0.93, "Si": 0.06, "Hf": 0.0, "Li": 0.01, "P": 0.0}, "lowest_empty_state_shares": {"O": 0.4, "Si": 0.0, "Hf": 0.59, "Li": 0.0, "P": 0.0}, "threshold_shift_V": -0.119, "largest_force_left_eV_per_angstrom": 0.106, "dopants": {"Li": {"effective_coordination_number": 3.39, "oxygen_bond_angstrom": 2.017, "share_of_its_oxygens_on_Si": 0.43, "share_of_its_oxygens_on_Hf": 0.36}, "P": {"effective_coordination_number": 3.87, "oxygen_bond_angstrom": 1.537, "share_of_its_oxygens_on_Si": 0.07, "share_of_its_oxygens_on_Hf": 0.73}}, "Si_O_Si_bridges": 46, "oxygens_on_one_Si": 4, "O_O_bonds": 0}, "structure_from_the_learned_potentials": {"cell_angstrom": [10.5, 10.5, 29.0], "elements": "O O Si Si Si Si O Si O O O Si O O O O O O O O Si Si Si Si O O O O O O O Si O O O O O O Si O Si O O O Si Si Si Si O O Si Si Si O O O Si O O O O O O Si Si Si O O O O O O Hf O O O Hf O Hf O O Hf Hf O Hf O O O O Hf O Hf Hf O O O O O O O O O O O O O O O O Hf O O Hf Hf O Hf O O O O Hf Hf Hf O Hf Hf Hf Hf O O O O O O Hf O O O O Hf Hf O O Hf Li P O O Li O Li O O P O O O P O O Li O P O", "tags": "01000011111001110101001001000010001001101101101111101111101100010011000011211122222122212221112211222121211111121222211212121221121122211211212111111111111111111111", "positions_angstrom": [[1.488, 1.186, 7.042], [3.891, 1.465, 10.067], [5.208, 3.607, 6.386], [2.001, 6.512, 8.607], [0.108, 1.765, 7.737], [2.524, 10.424, 6.816], [0.324, 3.881, 11.184], [8.222, 1.151, 11.953], [3.896, 3.188, 11.973], [3.462, 0.556, 12.589], [7.373, 2.492, 12.203], [10.142, 4.735, 8.037], [2.964, 9.984, 8.335], [9.679, 9.002, 10.251], [4.152, 9.379, 10.286], [5.692, 9.835, 12.875], [0.076, 7.246, 5.243], [8.069, 10.467, 13.085], [6.92, 10.474, 6.255], [9.917, 8.177, 12.771], [5.449, 0.636, 6.589], [6.545, 5.991, 6.528], [4.349, 4.783, 11.797], [3.738, 6.014, 6.251], [5.057, 3.62, 8.003], [6.74, 3.878, 10.007], [7.717, 6.801, 5.772], [5.443, 2.107, 5.909], [2.614, 6.814, 5.419], [1.752, 9.341, 5.885], [2.545, 7.176, 9.979], [5.653, 4.68, 9.066], [9.348, 0.839, 7.228], [1.266, 7.563, 7.611], [7.358, 8.624, 11.249], [9.539, 5.99, 7.216], [3.376, 6.123, 7.836], [3.707, 9.676, 14.726], [9.741, 5.039, 10.826], [9.103, 8.836, 6.358], [4.148, 9.7, 13.22], [0.177, 1.823, 9.362], [10.342, 3.314, 7.256], [9.804, 1.525, 11.898], [7.105, 3.998, 11.588], [9.23, 7.217, 6.172], [3.328, 1.792, 11.544], [7.112, 9.075, 12.844], [4.535, 5.12, 10.161], [9.213, 4.63, 9.345], [0.332, 2.297, 10.906], [4.172, 0.146, 9.214], [3.0, 8.394, 10.945], [8.462, 4.891, 11.79], [10.426, 6.522, 10.876], [1.449, 8.927, 11.309], [0.032, 8.092, 11.252], [7.96, 9.428, 8.452], [1.708, 1.719, 11.479], [7.869, 0.527, 10.494], [6.523, 4.466, 5.96], [3.907, 4.44, 5.823], [3.986, 0.092, 6.069], [8.137, 9.479, 10.069], [1.427, 7.761, 5.994], [8.323, 10.082, 7.026], [5.906, 4.72, 12.36], [3.562, 8.354, 12.475], [5.176, 6.732, 6.061], [1.083, 5.178, 8.647], [6.45, 5.825, 8.179], [5.37, 0.556, 8.208], [7.401, 2.194, 19.531], [3.325, 7.122, 16.03], [7.585, 4.409, 21.935], [9.314, 0.669, 20.124], [7.678, 7.209, 15.939], [6.09, 5.807, 20.151], [7.586, 8.19, 23.314], [0.59, 6.943, 21.732], [4.085, 4.415, 21.944], [5.836, 5.526, 22.218], [4.084, 8.193, 23.32], [9.373, 8.485, 19.479], [5.836, 0.282, 22.227], [0.585, 4.414, 21.944], [9.335, 1.644, 23.707], [3.506, 4.428, 18.325], [2.334, 1.649, 23.714], [4.085, 2.945, 23.338], [5.836, 1.646, 23.704], [0.411, 7.109, 19.572], [7.571, 7.338, 19.749], [2.804, 0.156, 20.137], [2.336, 9.341, 23.751], [2.335, 4.093, 23.757], [5.703, 8.038, 16.535], [3.754, 1.84, 17.639], [9.332, 4.089, 23.756], [0.588, 9.668, 21.934], [4.078, 1.696, 21.751], [4.122, 9.658, 17.98], [2.334, 6.899, 23.698], [7.739, 0.776, 18.111], [7.584, 1.691, 21.749], [5.77, 0.587, 19.892], [0.54, 0.917, 18.281], [6.05, 8.581, 19.538], [9.463, 7.938, 15.22], [5.614, 4.843, 18.505], [7.989, 8.904, 17.188], [4.073, 6.944, 21.734], [9.498, 10.16, 18.239], [0.587, 8.191, 23.319], [5.837, 9.337, 23.746], [2.335, 0.287, 22.232], [7.585, 9.664, 21.928], [4.332, 6.97, 18.374], [5.54, 3.128, 19.716], [4.084, 9.668, 21.934], [3.729, 0.31, 16.406], [0.585, 2.944, 23.339], [6.273, 9.819, 17.828], [9.336, 6.894, 23.686], [4.046, 1.698, 19.556], [9.335, 5.525, 22.218], [2.335, 5.531, 22.223], [3.833, 8.75, 19.752], [5.733, 0.382, 16.226], [5.838, 4.091, 23.757], [7.261, 3.743, 18.06], [1.964, 5.493, 20.0], [5.834, 6.897, 23.685], [0.587, 1.696, 21.752], [7.585, 2.942, 23.335], [2.359, 2.999, 20.027], [9.193, 3.214, 19.422], [9.334, 9.334, 23.744], [9.237, 5.845, 20.042], [9.055, 4.963, 17.957], [9.337, 0.281, 22.227], [2.05, 8.16, 19.532], [7.584, 6.938, 21.73], [0.335, 2.158, 19.692], [3.026, 6.779, 13.96], [0.538, 10.352, 15.845], [0.661, 9.226, 16.88], [8.614, 5.465, 16.073], [1.39, 7.169, 16.454], [0.537, 9.657, 14.345], [1.349, 0.153, 12.701], [7.205, 7.993, 14.014], [1.725, 0.781, 15.74], [2.218, 4.269, 19.083], [5.356, 5.642, 16.556], [1.183, 7.194, 14.345], [0.108, 6.353, 17.808], [0.039, 8.114, 14.204], [7.49, 6.358, 18.041], [3.38, 5.721, 12.543], [7.76, 0.399, 15.448], [9.648, 0.458, 16.035], [4.575, 6.965, 16.838], [0.928, 3.871, 18.344]]}, "structure_after_r2SCAN": {"cell_angstrom": [10.5, 10.5, 29.0], "elements": "O O Si Si Si Si O Si O O O Si O O O O O O O O Si Si Si Si O O O O O O O Si O O O O O O Si O Si O O O Si Si Si Si O O Si Si Si O O O Si O O O O O O Si Si Si O O O O O O Hf O O O Hf O Hf O O Hf Hf O Hf O O O O Hf O Hf Hf O O O O O O O O O O O O O O O O Hf O O Hf Hf O Hf O O O O Hf Hf Hf O Hf Hf Hf Hf O O O O O O Hf O O O O Hf Hf O O Hf Li P O O Li O Li O O P O O O P O O Li O P O", "tags": "01000011111001110101001001000010001001101101101111101111101100010011000011211122222122212221112211222121211111121222211212121221121122211211212111111111111111111111", "positions_angstrom": [[1.488, 1.186, 7.042], [3.882, 1.494, 10.012], [5.208, 3.607, 6.386], [2.001, 6.512, 8.607], [0.108, 1.765, 7.737], [2.524, 10.424, 6.816], [0.343, 4.016, 11.147], [8.266, 1.28, 11.888], [4.019, 3.21, 11.965], [3.46, 0.584, 12.476], [7.414, 2.606, 12.2], [10.142, 4.735, 8.037], [2.964, 9.984, 8.335], [9.764, 9.178, 10.185], [4.212, 9.373, 10.257], [5.727, 9.928, 12.733], [0.076, 7.246, 5.243], [8.102, 10.6, 13.006], [6.92, 10.474, 6.255], [10.018, 8.366, 12.69], [5.449, 0.636, 6.589], [6.545, 5.991, 6.528], [4.37, 4.83, 11.786], [3.738, 6.014, 6.251], [5.057, 3.62, 8.003], [6.752, 3.917, 10.018], [7.717, 6.801, 5.772], [5.443, 2.107, 5.909], [2.614, 6.814, 5.419], [1.752, 9.341, 5.885], [2.571, 7.177, 9.972], [5.653, 4.68, 9.066], [9.348, 0.839, 7.228], [1.266, 7.563, 7.611], [7.437, 8.732, 11.18], [9.539, 5.99, 7.216], [3.376, 6.123, 7.836], [3.87, 9.894, 14.686], [9.74, 5.155, 10.797], [9.103, 8.836, 6.358], [4.203, 9.786, 13.163], [0.203, 1.884, 9.354], [10.342, 3.314, 7.256], [9.84, 1.662, 11.861], [7.124, 4.106, 11.591], [9.23, 7.217, 6.172], [3.37, 1.864, 11.493], [7.167, 9.214, 12.751], [4.534, 5.13, 10.145], [9.202, 4.678, 9.338], [0.367, 2.43, 10.876], [4.172, 0.146, 9.214], [3.058, 8.4, 10.929], [8.469, 5.018, 11.769], [10.403, 6.654, 10.793], [1.53, 9.005, 11.211], [0.086, 8.223, 11.168], [7.96, 9.428, 8.452], [1.756, 1.891, 11.44], [7.928, 0.658, 10.422], [6.523, 4.466, 5.96], [3.907, 4.44, 5.823], [3.986, 0.092, 6.069], [8.202, 9.6, 10.033], [1.427, 7.761, 5.994], [8.323, 10.082, 7.026], [5.925, 4.839, 12.355], [3.605, 8.41, 12.473], [5.176, 6.732, 6.061], [1.083, 5.178, 8.647], [6.45, 5.825, 8.179], [5.37, 0.556, 8.208], [7.727, 2.729, 19.218], [3.623, 7.433, 15.778], [7.914, 5.008, 21.63], [9.614, 1.244, 19.807], [7.856, 7.54, 15.777], [6.431, 6.378, 19.872], [7.914, 8.789, 23.009], [0.919, 7.542, 21.428], [4.414, 5.014, 21.64], [6.165, 6.124, 21.913], [4.412, 8.792, 23.015], [9.731, 9.058, 19.255], [6.164, 0.88, 21.922], [0.914, 5.013, 21.639], [9.664, 2.243, 23.402], [3.836, 4.962, 18.021], [2.663, 2.248, 23.409], [4.414, 3.544, 23.033], [6.164, 2.245, 23.399], [0.739, 7.672, 19.279], [7.904, 7.936, 19.431], [3.112, 0.744, 19.849], [2.664, 9.94, 23.446], [2.664, 4.692, 23.452], [5.935, 8.597, 16.271], [3.984, 2.371, 17.352], [9.66, 4.688, 23.451], [0.917, 10.267, 21.629], [4.406, 2.295, 21.446], [4.39, 10.203, 17.72], [2.662, 7.498, 23.393], [8.032, 1.317, 17.766], [7.912, 2.29, 21.444], [6.092, 1.157, 19.563], [0.816, 1.467, 17.939], [6.322, 9.13, 19.293], [9.574, 8.442, 15.114], [5.96, 5.399, 18.248], [8.214, 9.319, 17.127], [4.402, 7.543, 21.429], [9.775, 10.686, 17.96], [0.916, 8.79, 23.014], [6.166, 9.936, 23.441], [2.664, 0.886, 21.927], [7.914, 10.263, 21.623], [4.689, 7.44, 18.094], [5.857, 3.692, 19.437], [4.412, 10.267, 21.629], [3.979, 0.828, 16.139], [0.914, 3.543, 23.034], [6.537, 10.355, 17.569], [9.665, 7.493, 23.381], [4.36, 2.286, 19.256], [9.664, 6.124, 21.913], [2.664, 6.13, 21.918], [4.148, 9.324, 19.509], [5.97, 0.902, 15.933], [6.167, 4.69, 23.452], [7.588, 4.246, 17.795], [2.288, 6.05, 19.683], [6.162, 7.496, 23.38], [0.916, 2.295, 21.447], [7.914, 3.541, 23.03], [2.677, 3.567, 19.73], [9.535, 3.756, 19.141], [9.663, 9.933, 23.439], [9.57, 6.41, 19.76], [9.431, 5.448, 17.722], [9.666, 0.88, 21.922], [2.392, 8.697, 19.221], [7.912, 7.537, 21.425], [0.676, 2.693, 19.365], [3.099, 6.887, 13.88], [0.785, 10.797, 15.551], [0.94, 9.725, 16.635], [8.902, 5.86, 15.847], [1.734, 7.642, 16.254], [0.732, 9.973, 14.11], [1.452, 0.261, 12.495], [7.304, 8.089, 13.852], [1.96, 1.221, 15.353], [2.543, 4.826, 18.774], [5.806, 6.208, 16.243], [1.286, 7.505, 14.304], [0.415, 6.897, 17.528], [0.167, 8.448, 14.109], [7.807, 6.809, 17.818], [3.345, 5.754, 12.479], [7.947, 1.119, 15.27], [9.895, 0.9, 15.728], [4.894, 7.456, 16.562], [1.253, 4.428, 18.031]]}, "run_times": ["melt and quench of 2 cells with the learned potential PET-MAD, 64 runs (164 atoms): 2,331 to 5,961 s each on 4 vCPUs (AMD EPYC, Intel Xeon).", "r²SCAN relaxation, 128 runs (164 atoms): 110 to 1,378 s each on 16 vCPUs (AMD EPYC, Intel Xeon).", "HSE06 single point, 4 runs (164 atoms): 411 to 694 s each on 16 vCPUs (AMD EPYC, Intel Xeon)."]}